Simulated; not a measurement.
{"property": "core-level binding energies and their shifts (XPS)", "surface": "bare Ru(0001)", "species": "PH3 (phosphine), after a reaction on the surface. It is split into P (bonded to the surface's Ru) and 3 × H (bonded to the surface's Ru). Within the adsorbate 3 P–H bonds opened.", "structure_from": "r²SCAN+rVV10 in our DFT code relaxed it, after a search with a learned potential. That search was for the whole adsorbate and met this product on the way, so other products may lie lower, and the barrier to it wasn't calculated. In that functional it lies at -4.32 eV from the clean slab and the free adsorbate.", "series": ["Core levels of the products of the adsorption of the hydrides of Si, P, S and Cl on bare Ru(0001), changing the element", "Core levels of the products of the adsorption of the hydrides of group 15 on bare Ru(0001), changing the element", "Core levels of the products of the adsorption of the compounds MH3 on bare Ru(0001), changing the central atom M", "Core levels of the products of the adsorption of PH3 on the close-packed faces of bare metals, changing the metal", "Core levels of the products of the adsorption of PH3 on the metals, nitrides and oxides that meet in selective deposition, changing the surface", "Core levels of the products of the adsorption of PH3 on Ru(0001), changing how the surface is ended"], "slab": "The slab was cut from the bulk crystal, with 4 atomic layers. The lowest 2 are held at the bulk's places. Here its cell has 64 Ru, P and 3 H in all, on 1.01 nm², which makes 0.99 of the added species per nm².", "definition": "A binding energy is the energy that takes one electron out of that atom's core shell, with the other electrons relaxed and the nuclei held, as in the main line of an X-ray photoelectron spectrum (XPS). It counts from the Fermi level. For a shift from a gas, the clean face's work function is added. A shift is this line less the other, so that a positive one is a higher binding energy. Its initial-state part is the change in the depth of the shell's Kohn–Sham level without a hole, and its final-state part is the rest, which is negative where the hole is better screened. Satellites, multiplets and vibrations are left out.", "method": "Plane-wave PAW DFT in VASP 6.6.1, in r²SCAN, RPBE and PBEsol, all on that one structure, with a cutoff of 450 eV, real-space projectors, Gaussian smearing of 0.15 eV, a shifted 3×3 mesh, and the Coulomb kernel cut off across the vacuum. The PAW files are Ru, P_GW and H. Each energy is the difference of two self-consistent total energies, with and without the hole (ΔSCF). The hole is spherical and has no spin, and the rest of the core is frozen. The runs have no spin. The electron goes to the Fermi level. Our own classical correction, for a charge and its mirror image with the calculated dipole, takes out the repulsion of the hole's periodic images. Charges are Bader's, from critic2, and count the hole's own. They're only a rough guide to a shift, since a hole makes its atom's basin swell, and the border between two atoms of one element moves easily. So a species' gain of Bader electrons overstates what the hole draws from the slab, most of all where its atom is bonded to the surface. A bond here is a distance within about 0.4 Å of the sum of two covalent radii.", "scale": "The calculation gives only differences, so each functional is made to match one measured line of each element, which no shift depends on: P 2p3/2 at 137.04 eV in PH3 gas (our estimate from the 136.87 eV of Perry et al., 1974, on a later calibration); Ru 3d5/2 at 280 eV from the Fermi level in ruthenium (as given by the X-Ray Data Booklet).", "known_errors": "Our lab check was on faces of metals, clean and with atoms or small molecules. r²SCAN missed 19 measured shifts of the substrate's own top atoms by 0.07 eV on average, or 20% of their mean size (RPBE by 0.06 eV and PBEsol by 0.06 eV), and by 0.1 at most, and had the right sign in 15 of the 15 of 0.2 eV or more. It missed 34 binding energies by 0.20 eV on average, or 0.05% (RPBE by 0.26 eV and PBEsol by 0.27 eV), and by 0.7 at most. In a change of those from one species or surface to another it missed by 0.29 eV, or 23% of the changes' mean size. That met our own marks. It had no case like this one, with such a species on this sort of substrate, so these values' errors may be larger. On the molecules by which we chose the PAW files, r²SCAN's shifts differed on average from those of all-electron PySCF, whose whole core relaxes, by 0.25 eV for P (7%; 6 molecules; 0.10 eV in the final-state part alone) and 0.34 eV for Ru (5%; 3 molecules; 0.07 eV in the final-state part alone). In tests on Al, Cu or Ru, a line moved by 0.02 eV on average and 0.07 at most with the holes twice as far apart, at the same coverage (6 holes, in PBEsol); by 0.01 eV on average and 0.02 at most with a finer k-mesh (6 holes, in PBEsol); by 0.04 eV on average and 0.14 at most with a cutoff of 600 eV and exact projectors (6 holes, in r²SCAN). At the top of a tall species the holes' distance moved one by 0.11 eV. No thicker slab of a metal was tested. No shift of a surface species from a free molecule was checked against measurements, and such a one also has the error of the face's vacuum level. The lines are for this coverage, and include the field of the species in the other cells. In three PBEsol tests outside metals, a quarter of the coverage moved a line by 0.14 to 0.37 eV, or 14 to 27% of the species' change to the vacuum level. A line also depends on its structure: bonds 0.02 Å shorter moved one molecule's Hf 4f by 0.22 eV.", "substrate": {"about": "Its own lines are of a hole in a supercell of 96 atoms of the bulk crystal, at the slab's calculated lattice. The scales' crystals have lattices of their own, so even a pure metal's line can differ a little from the one that sets its scale.", "binding_energy_eV": {"Ru 3d5/2": {"r²SCAN": 279.99, "RPBE": 280.0, "PBEsol": 279.99}}, "clean_face's_work_function_eV": {"r²SCAN": 5.05, "RPBE": 4.87, "PBEsol": 5.17}, "work_function_with_the_species_in_r²SCAN_eV": 5.08}, "lines": [{"line": "P 2p3/2", "atom": "P1", "which_is": "P, bonded to 3 Ru of the surface", "atoms_like_it_with_itself": 1, "bond_lengths_ang": {"surface Ru": [2.28, 2.28, 2.28]}, "height_over_the_clean_face's_outermost_heavy_atom_ang": 1.7, "binding_energy_eV": {"r²SCAN": 128.18, "RPBE": 128.28, "PBEsol": 128.4}, "shifts": [{"from": "free PH3's P bonded to 3 H", "eV": {"r²SCAN": -3.81, "RPBE": -3.89, "PBEsol": -3.46}, "initial-state_part_in_r²SCAN_eV": 0.78, "final-state_part_in_r²SCAN_eV": -4.59}], "in_r²SCAN": {"bader_charge_without_and_with_the_hole_e": [-0.06, -0.4], "species'_gain_of_bader_electrons_with_the_hole": 1.34, "correction_for_the_hole's_images_already_included_eV": 0.0}}, {"line": "Ru 3d5/2", "atom": "Ru2", "which_is": "surface Ru bonded to H and 9 Ru, and to P of the species", "atoms_like_it_with_itself": 3, "bond_lengths_ang": {"H": [1.83], "Ru": "2.61 to 2.84", "species P": [2.28]}, "height_over_the_clean_face's_outermost_heavy_atom_ang": 0.1, "binding_energy_eV": {"r²SCAN": 279.75, "RPBE": 279.76, "PBEsol": 279.74}, "shifts": [{"from": "the substrate's own line", "eV": {"r²SCAN": -0.24, "RPBE": -0.24, "PBEsol": -0.25}, "initial-state_part_in_r²SCAN_eV": -0.23, "final-state_part_in_r²SCAN_eV": -0.01}], "in_r²SCAN": {"bader_charge_without_and_with_the_hole_e": [0.03, -0.29], "correction_for_the_hole's_images_already_included_eV": 0.0}}, {"line": "Ru 3d5/2", "atom": "Ru3", "which_is": "surface Ru bonded to H and 9 Ru", "atoms_like_it_with_itself": 6, "bond_lengths_ang": {"H": [1.92], "Ru": "2.59 to 2.72"}, "height_over_the_clean_face's_outermost_heavy_atom_ang": 0.0, "binding_energy_eV": {"r²SCAN": 279.7, "RPBE": 279.7, "PBEsol": 279.71}, "shifts": [{"from": "the substrate's own line", "eV": {"r²SCAN": -0.29, "RPBE": -0.29, "PBEsol": -0.28}, "initial-state_part_in_r²SCAN_eV": -0.23, "final-state_part_in_r²SCAN_eV": -0.06}], "in_r²SCAN": {"bader_charge_without_and_with_the_hole_e": [0.02, -0.27], "correction_for_the_hole's_images_already_included_eV": 0.0}}], "agreement_of_the_functionals": {"shifts_whose_sign_they_agree_on": 3, "shifts_whose_sign_they_disagree_on": 0, "their_mean_span": "0.15 eV, or 11% of the shifts' mean size"}, "clean_face's_top_atoms'_binding_energies_in_r²SCAN_eV": ["Ru bonded to 9 Ru, 0.0 Å deep: 279.65", "Ru bonded to 12 Ru, 2.0 Å deep: 280.16"], "structure": {"about": "In Å, with z along the outward normal. The atoms with lines are numbered, and the rest of the species and the slab's nearest atoms follow.", "cell_ang": [[10.788, 0.0, 0.0], [-5.394, 9.343, 0.0], [0.0, 0.0, 18.0]], "atoms": ["P1 0.00 0.00 0.00", "Ru2 1.42 -0.82 -1.59", "Ru3 1.36 3.90 -1.67", "H 2.72 -1.57 -0.55", "H 0.00 3.15 -0.55", "Ru -1.42 -0.83 -1.59", "Ru 0.01 1.64 -1.59", "Ru 1.35 2.33 -3.72", "Ru 0.01 4.66 -3.73", "Ru 2.70 4.67 -3.74", "Ru 1.35 -2.34 -3.72", "Ru 2.70 0.00 -3.72", "Ru 2.70 -3.13 -1.67", "Ru 4.07 -0.77 -1.67", "Ru 2.69 6.21 -1.67", "Ru 4.04 3.90 -1.69", "Ru 0.00 6.23 -1.69", "Ru 2.74 1.58 -1.68", "Ru 0.01 0.00 -3.75", "Ru -1.36 3.90 -1.67", "Ru 0.00 -3.17 -1.68", "H -2.73 -1.57 -0.55", "Ru -2.73 1.58 -1.68"]}, "run_times": ["the ground state of a slab in VASP, in PBEsol and then RPBE and then r²SCAN (68 atoms): 1,733 s on 16 vCPUs (AMD EPYC).", "a core hole of a slab in VASP, in PBEsol and then RPBE and then r²SCAN, 3 runs (68 atoms): 821 to 1,770 s each on 16 vCPUs (AMD EPYC)."]}